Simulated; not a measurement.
{"formula": "ZnInSbF6", "space_group": "P3", "property": "spin–orbit splittings at the band edges", "method": {"name": "r²SCAN with spin–orbit coupling", "program": "dft", "known_error": "In our tests on 11 semiconductors with no atom heavier than tellurium, r²SCAN's split-off energies were typically 5% under the measured ones (in Carrier and Wei, arXiv:cond-mat/0403409), while its gaps are usually too narrow, and its spin splittings have had only one test against measurement (Sakano et al., arXiv:1205.3005)."}, "notes": ["The bands, and so the gap, were made self-consistent with spin–orbit coupling, with no atom moved.", "Coordinates of k are in the reciprocal axes of the conventional cell.", "The remaining notes are on the crystal's structure and ground state.", "The gap of a halide in r²SCAN+rVV10 is typically 25 to 35% too narrow, by our tests.", "With spin–orbit coupling a gap in r²SCAN+rVV10 is usually too narrow, so it needn't be nearer the real one than the gap without."], "values": {"r²SCAN_gap_without_the_coupling_eV": 2.93, "r²SCAN_gap_with_the_coupling_eV": 2.81, "valence_top_at": "near k = (0.67, −0.33, 0.29)", "conduction_bottom_at": "near k = (0.33, 0.33, 0.02)", "valence_spin_splitting_meV": 1, "conduction_spin_splitting_meV": 180}, "structure": {"cell": {"a": 5.741, "c": 5.088}, "sites": [["Zn", "1a", 0, 0, 0], ["In", "1b", "1/3", "2/3", 0.5223], ["Sb", "1c", "2/3", "1/3", 0.0542], ["F", "3d", 0.0691, 0.3302, 0.19], ["F", "3d", 0.3623, 0.2348, 0.794]], "relaxed_in": "r²SCAN+rVV10", "starting_structure": "a calculated one from the Alexandria database"}, "ground_state": {"method": "r²SCAN+rVV10", "program": "dft", "energy_above_hull_meV_per_atom": 199, "magnetic_order": "none"}, "notes_on_the_results": {"notes": ["Without the coupling, neither edge is a threefold level that lies clear of the other bands, so no split-off energy is given.", "Spins at the valence edge: the band's two branches lie 1.1 meV apart. The edge is a valley away from the k-points at which time reversal makes them meet, so it has no linear coefficient.", "Spins at the conduction edge: the band's two branches lie 179 meV apart, with their spins along [0 0 1]. The edge is a valley away from the k-points at which time reversal makes them meet, so it has no linear coefficient. Of such points the band comes nearest to the edge at M, 352 meV higher, near which its branches part by 2αk, with α of 0.70 eV Å roughly along [0 3 1], 0.18 roughly along [1 1 −2], and next to nothing at right angles to both."]}, "run_times": {"this_property": ["r²SCAN single point, 2 runs (9 atoms): 10 s (80 k-points) and 13 s (324 k-points) on 4 vCPUs (AMD EPYC).", "r²SCAN single point with band energies, 3 runs (9 atoms, 80 k-points): from 10 s (bands at 42 k-points) to 17 s (bands at 93 k-points) on 4 vCPUs (AMD EPYC), summing to 42 s.", "r²SCAN+SOC single point with band energies (9 atoms, 80 k-points, with a search for the band edges over many further k-points): 15 s on 16 vCPUs (AMD EPYC).", "Together these used 8.3 vCPU-minutes."]}}